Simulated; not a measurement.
{"reaction": "Ti(NMe2)3(O2CH) → Ti(NMe2)3 + O2CH", "what": "Loss of O2CH from tris(dimethylamido)(formato)titanium as a radical, in the gas", "ligands": {"NMe2": "dimethylamido", "O2CH": "formato"}, "about": "Each species is calculated as one uncharged molecule in vacuum, in its lowest form found, whatever its form in a real solid, liquid or vapour. Molecules are chosen to fill series, and some have never been made.", "series": ["Loss of O2CH from M(NMe2)3(O2CH) as a radical, in the gas", "Loss of X from Ti(NMe2)3X as a radical, in the gas"], "method": {"program": "The DFT code, in Gaussian basis sets, with all electrons and scalar relativity (X2C).", "structures": "Shapes, conformers and spins were searched with the learned potential OrbMol-v2. The lowest few of each spin were then relaxed in PBE0-D3(BJ), which also gave the harmonic vibrations. That used x2c-TZVPPall on C and H, and the energies' basis on other atoms.", "energies": "Single points on those structures, each with a search for lower electronic states, in x2c-TZVPPall (quadruple zeta from K on) with added diffuse functions, and with no counterpoise correction. Open shells are unrestricted, and so is a singlet where that lowers it. Each species has the spin that is lowest in ωB97M-V, which is the main method. ωB97M(2) is a double hybrid. Its second-order term can fail badly for a partly filled d shell, above all in the first row.", "CCSD(T)": "On restricted Hartree–Fock orbitals, in x2c-TZVPPall, plus MP2's change on going to x2c-QZVPPall with added diffuse functions. Hf to Hg instead have cc-pwCVTZ-PP and cc-pwCVQZ-PP, with core potentials. The valence is correlated, with any shells just under it, and the rest is frozen. It isn't extrapolated to a complete basis. Where CCSD(T)'s reference wasn't Hartree–Fock's lowest determinant, both runs of MP2 kept that reference, by maximum overlap. ", "thermal_terms": "An ideal gas at 1 bar, of rigid rotors with PBE0-D3(BJ)'s unscaled harmonic vibrations. The entropy of modes under about 100 cm⁻¹ is damped by Grimme's formula. Only one conformer counts, so entropies and free energies of floppy molecules are rough. All the methods share these terms, and the spin–orbit shift.", "charges_and_bond_orders": "Intrinsic charges and spin populations come from the DFT code's own form of intrinsic atomic orbitals, and bond orders are Wiberg–Mayer indices in similar orbitals.", "spin_orbit_coupling": "Only degenerate radicals' first-order lowering is counted, from their PBE0 orbitals, or for a free atom from the DFT code's built-in PBE atom."}, "check_against_measurements": "This reaction counts as unchecked, as the check had too few cases like it. On 30 measured transition metals' bond enthalpies (nearly all to F, Cl or methyl, and none of them to Zr or Hf), ωB97M-V is off by a mean of 18 kJ/mol (4.8%), and passes the marks that were set beforehand.", "check_of_the_search": "Of 139 random reactions that were searched again, with 2.5 times the effort and other random starts, 0 of 263 species and 2 of 32 saddles came out over 4 kJ/mol lower. The largest fall in a barrier was 41 kJ/mol (13%). The reaction enthalpies moved by a mean of 0.1 kJ/mol (0.04%). That leaves out 1 whose repeat hadn't ended.", "doubts": ["Some of these results are doubtful; see the notes after them."], "products_less_reactants": {"enthalpy_at_298_K_kJ_per_mol": {"ωB97M-V": 476.8, "PBE0-D3(BJ)": 457.9, "r²SCAN-D4": 464.5, "ωB97M(2)": 502.6, "CCSD(T)": 512.5}, "agreement": "The 5 values agree on its sign. They span 55 kJ/mol, or 11% of ωB97M-V's.", "its_parts_kJ_per_mol": {"ωB97M-V electronic energy": 496.9, "spin–orbit shift": 0.0, "PBE0-D3(BJ) zero-point energy": -22.9, "heating to 298 K": 2.7}, "PBE0-D3(BJ)_entropy_at_298_K_J_per_mol_K": 182, "ωB97M-V_Gibbs_energy_at_1_bar_kJ_per_mol": {"298 K": 422, "500 K": 384, "700 K": 347}, "D3(BJ)_dispersion's_part_of_PBE0's_value_kJ_per_mol": 18.4}, "the_broken_bond_in_PBE0-D3(BJ)": {"ligand": "O2CH", "binds": "by 2 of its 2 possible donor atoms", "distances_Å": {"Ti–O": [2.135, 2.232]}, "sum_of_those_bonds'_orders": 0.6, "ligand's_intrinsic_charge_e": -0.61, "ligand's_Bader_charge_e": -0.77, "electronic_energy_to_part_the_unrelaxed_fragments_kJ_per_mol": 540, "their_relaxation_afterwards_kJ_per_mol": {"the rest": -48, "the ligand": -14}}, "ceilings_on_the_rate": {"method": "A rough ceiling, as no path was searched: the equilibrium constant, times the rate at which the two products would rejoin if every collision of hard spheres 5 Å across did so, and at most kT/h. A barrier to rejoining, a change of spin or the need to line up makes the real rate lower, perhaps by powers of ten. It's the forward rate alone, in the high-pressure limit, so a small molecule at a reactor's pressure can be far slower, and a surface far faster. The rates aren't checked against measurements, and an error of 10 kJ/mol changes one 8-fold at 300 °C. The methods share their entropies, whose error can be tenfold too, and isn't in the spread.", "200 °C": {"log10_of_the_rate_per_s": {"ωB97M-V": -33.2, "PBE0-D3(BJ)": -31.1, "r²SCAN-D4": -31.8, "ωB97M(2)": -36.1, "CCSD(T)": -37.1}, "spread_across_methods_in_powers_of_ten": 6.0, "in_ωB97M-V": {"set_by": "the products' parting", "ΔH_kJ_per_mol": 476, "log10_of_the_prefactor_of_exp(−ΔH/RT)_per_s": 19.3}}, "300 °C": {"log10_of_the_rate_per_s": {"ωB97M-V": -24.0, "PBE0-D3(BJ)": -22.3, "r²SCAN-D4": -22.9, "ωB97M(2)": -26.4, "CCSD(T)": -27.3}, "spread_across_methods_in_powers_of_ten": 5.0, "in_ωB97M-V": {"set_by": "the products' parting", "ΔH_kJ_per_mol": 475, "log10_of_the_prefactor_of_exp(−ΔH/RT)_per_s": 19.3}}, "400 °C": {"log10_of_the_rate_per_s": {"ωB97M-V": -17.6, "PBE0-D3(BJ)": -16.1, "r²SCAN-D4": -16.6, "ωB97M(2)": -19.6, "CCSD(T)": -20.4}, "spread_across_methods_in_powers_of_ten": 4.2, "in_ωB97M-V": {"set_by": "the products' parting", "ΔH_kJ_per_mol": 474, "log10_of_the_prefactor_of_exp(−ΔH/RT)_per_s": 19.2}}}, "species": [{"species": "Ti(NMe2)3(O2CH)", "name": "tris(dimethylamido)(formato)titanium", "formula": "C7H19N3O2Ti", "spin": "singlet", "starts_relaxed": {"by the learned potential": 32, "by DFT, until clearly higher": 1}, "in_PBE0-D3(BJ)": {"bonds_to_the_centre": [{"ligand": "NMe2", "count": 1, "distances_Å": {"Ti–N": 1.893}, "bond_order": 1.04, "relaxed_force_constant_N_per_m": 299, "ligand's_intrinsic_charge_e": -0.26}, {"ligand": "NMe2", "count": 1, "distances_Å": {"Ti–N": 1.881}, "bond_order": 1.06, "relaxed_force_constant_N_per_m": 299, "ligand's_intrinsic_charge_e": -0.25}, {"ligand": "NMe2", "count": 1, "distances_Å": {"Ti–N": 1.869}, "bond_order": 1.06, "relaxed_force_constant_N_per_m": 320, "ligand's_intrinsic_charge_e": -0.23}, {"ligand": "O2CH", "count": 1, "binds": "by 2 of its 2 possible donor atoms", "distances_Å": {"Ti–O": [2.135, 2.232]}, "sum_of_those_bonds'_orders": 0.6, "ligand's_intrinsic_charge_e": -0.61}], "angles_degrees": {"N–Ti–N": [102, 108], "N–Ti–O": [91, 94, 97, 118, 129, 150], "O–Ti–O": [60]}, "centre's_charge_e": {"intrinsic": 1.35, "Bader": 2.14}, "dipole_moment_D": 1.07, "highest_filled_level_eV": -6.17, "orbital_gap_eV": 5.34, "zero_point_energy_kJ_per_mol": 707.3, "entropy_at_298_K_J_per_mol_K": 582, "strongest_harmonic_infrared_bands_[cm⁻¹,km/mol]": [[985, 162], [995, 200], [1640, 250], [2976, 378], [2981, 264]], "atoms_Å": "Ti 0.000 0.000 0.000; C -1.090 -2.366 1.271; N 0.114 -1.658 0.906; C 1.293 -2.356 1.348; H -1.105 -3.372 0.829; H -1.979 -1.834 0.932; H -1.171 -2.486 2.360; H 1.292 -2.497 2.438; H 2.190 -1.805 1.070; H 1.353 -3.357 0.896; C -0.568 -1.868 -2.285; N -0.374 -0.541 -1.762; C -0.431 0.460 -2.804; H -1.548 -1.965 -2.774; H 0.193 -2.110 -3.040; H -0.505 -2.607 -1.489; H -1.409 0.461 -3.304; H -0.265 1.459 -2.401; H 0.330 0.267 -3.573; C 2.818 0.712 -0.919; N 1.772 0.593 0.053; C 2.087 1.174 1.334; H 3.731 0.197 -0.589; H 3.084 1.763 -1.100; H 2.505 0.270 -1.865; H 1.243 1.066 2.029; H 2.308 2.247 1.254; H 2.948 0.681 1.804; O -0.852 2.056 -0.171; C -1.676 1.738 0.710; O -1.646 0.586 1.226; H -2.434 2.458 1.050"}}, {"species": "Ti(NMe2)3", "name": "tris(dimethylamido)titanium", "formula": "C6H18N3Ti", "spin": "doublet", "⟨S²⟩_in_ωB97M-V": 0.754, "starts_relaxed": {"by the learned potential": 32, "by DFT, until clearly higher": 1}, "in_PBE0-D3(BJ)": {"bonds_to_the_centre": [{"ligand": "NMe2", "count": 3, "distances_Å": {"Ti–N": 1.912}, "bond_order": 0.94, "relaxed_force_constant_N_per_m": 294, "ligand's_intrinsic_charge_e": -0.37}], "angles_degrees": {"N–Ti–N": [120]}, "centre's_charge_e": {"intrinsic": 1.12, "Bader": 1.73}, "centre's_intrinsic_spin_population": 1.11, "dipole_moment_D": 0.0, "highest_filled_level_eV": -4.65, "orbital_gap_eV": 4.0, "zero_point_energy_kJ_per_mol": 640.9, "entropy_at_298_K_J_per_mol_K": 517, "strongest_harmonic_infrared_bands_[cm⁻¹,km/mol]": [[599, 210], [991, 456], [1292, 172], [2966, 762], [3002, 274]], "atoms_Å": "Ti 0.000 0.000 0.000; C 2.470 1.646 0.042; N 1.031 1.610 0.056; C 0.455 2.928 0.118; H 2.889 0.636 0.031; H 2.859 2.181 -0.837; H 2.869 2.151 0.934; H 0.750 3.463 1.033; H -0.637 2.882 0.096; H 0.770 3.545 -0.736; C -2.789 -0.985 0.243; N -1.807 -0.005 0.630; C -2.342 0.972 1.542; H -2.372 -1.697 -0.473; H -3.659 -0.514 -0.237; H -3.162 -1.555 1.107; H -2.731 0.500 2.455; H -1.574 1.685 1.849; H -3.170 1.542 1.092; C 1.922 -1.640 -1.560; N 0.781 -1.607 -0.683; C 0.298 -2.927 -0.370; H 1.687 -2.147 -2.507; H 2.773 -2.170 -1.108; H 2.254 -0.629 -1.811; H -0.545 -2.882 0.324; H -0.036 -3.466 -1.269; H 1.077 -3.539 0.106"}}, {"species": "O2CH", "name": "the neutral radical of the formato ligand", "formula": "CHO2", "smiles": "[O]C=O", "spin": "doublet", "⟨S²⟩_in_ωB97M-V": 0.756}], "notes_on_the_results": {"doubts": ["ωB97M-V's reaction energy is 36 kJ/mol below CCSD(T)'s 533 (both electronic), so the main value is unsure.", "CCSD(T) is unsure for O2CH, whose T1 diagnostic is 0.050.", "The DFT code warned of O2CH in CCSD(T) (other roots, reference not lowest), so that method's value is less sure."]}, "run_times": ["search over shapes, conformers and spins, with the learned potential OrbMol-v2, 3 runs (4 to 32 atoms): 10 to 570 s each on 4 vCPUs (AMD EPYC).", "PBE0-D3(BJ) relaxations and vibrations, in the DFT code, 2 runs (28 to 32 atoms): 239 to 509 s each on 16 vCPUs (AMD EPYC).", "single points in four functionals, with PBE0's charges and bond orders, in the DFT code, 2 runs (28 to 32 atoms): 201 to 211 s each on 16 vCPUs (AMD EPYC).", "PBE0-D3(BJ) relaxations and vibrations, in the DFT code (4 atoms): 54 s on 4 vCPUs (AMD EPYC).", "single points in four functionals, with PBE0's charges and bond orders, in the DFT code (4 atoms): 21 s on 4 vCPUs (AMD EPYC).", "CCSD(T) in a triple-zeta basis, and MP2 in a quadruple-zeta one, in the DFT code (32 atoms): 84 s on one H100.", "CCSD(T) in a triple-zeta basis, and MP2 in a quadruple-zeta one, in the DFT code (28 atoms): 116 s on one H200.", "CCSD(T) in a triple-zeta basis, and MP2 in a quadruple-zeta one, in the DFT code, 2 runs (4 atoms): 28 to 47 s each on 4 vCPUs (AMD EPYC, Intel Xeon).", "PBE0-D3(BJ) single points of the two unrelaxed fragments, in the DFT code (28 atoms): 34 s on 8 vCPUs (AMD EPYC)."]}